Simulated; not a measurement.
{"formula": "Zr5Fe4Rh", "space_group": "P4/mmm", "property": "magnetic moments under pressure", "method": {"name": "r²SCAN, from cells of slightly less and more volume with the shape and atoms relaxed, at 0 K", "program": "dft", "known_error": "In our tests of r²SCAN on three strongly magnetic metals, the net moment's fall with pressure was within 12% of the measured one in two of them, but three times too small in YFe₂, and in 29 crystals whose d ln m/d ln V was 1 or more, another meta-GGA found no magnetic order in half, and typically differed by a factor of two in the rest."}, "notes": ["The remaining notes are on the crystal's structure and ground state.", "r²SCAN puts the magnetic metals Cr, Fe and Co too low in energy beside many of their compounds, so one that has been made can seem unstable, most of all where that element is among its competing phases.", "r²SCAN can give a metal moments that are too large, or that the real one lacks, and can choose the wrong order."], "caution": "The crystal's structure or ground state is in some doubt; see the notes after the results.", "values": {"log_moment_slope_with_log_volume": 2.91, "hydrostatic_bulk_modulus_GPa": 112}, "structure": {"cell": {"a": 3.225, "c": 16.204}, "sites": [["Zr", "1a", 0, 0, 0], ["Zr", "2g", 0, 0, 0.2002], ["Zr", "2g", 0, 0, 0.3953], ["Fe", "2h", 0.5, 0.5, 0.0999], ["Fe", "2h", 0.5, 0.5, 0.3018], ["Rh", "1d", 0.5, 0.5, 0.5]], "relaxed_in": "r²SCAN", "starting_structure": "a calculated one from the Alexandria database"}, "ground_state": {"method": "r²SCAN", "program": "dft", "energy_above_hull_meV_per_atom": 92, "magnetic_order": "ferrimagnetic", "kind_of_order_is_decided_in_this_method": false}, "notes_on_the_results": {"notes": ["With 2% less and more volume (steps of 0.02 in ln V), and the shape and atoms relaxed, in the same magnetic order, the pressure changes by +2.28 and −2.21 GPa, which is a bulk modulus of 112 GPa. Each 1% of volume changes a by 0.33% and c by 0.35%.", "The integral of the spin density's size, which is 1.25 μB per atom, changes by −6.23% when squeezed and by +5.42% when stretched, so d ln m/d ln V is 2.91. The net moment changes by −0.263 and +0.191 μB per formula unit.", "The remaining notes are on the crystal's structure and ground state.", "The magnetic order is undecided, since the lowest states are too close to rank with confidence."]}, "run_times": {"this_property": ["r²SCAN relaxation in a fixed cell, 5 runs (10 atoms, 484 k-points, spin-polarised): from 28 s (4 steps) to 42 s (3 steps) on 16 vCPUs (Intel Xeon), summing to 2.8 min."]}}